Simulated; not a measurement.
{"formula": "Sc4Zn3Ge", "space_group": "R-3m", "property": "plasma frequency and Fermi velocity", "method": {"name": "r²SCAN", "program": "The DFT code and BoltzTraP2 26.3.1", "known_error": "In our tests on 28 metals, its plasma frequencies missed the measured ones by 13% in the median and were mostly too high, most of all in the magnets Fe and FeSn, at 1.7 and 2.6 times the measured."}, "notes": ["BoltzTraP2 interpolated the bands from 2891 irreducible k-points. The sums over the Fermi surface are at 300 K, without spin–orbit coupling. The plasma frequency is Drude's, unscreened. All electrons are taken to have one mean free path λ, which isn't calculated. Correlations that make electrons heavier are left out."], "structure": {"cell": {"a": 4.695, "c": 23.116}, "sites": [["Sc", "6c", 0, 0, 0.1257], ["Sc", "6c", 0, 0, 0.3765], ["Zn", "3a", 0, 0, 0], ["Zn", "6c", 0, 0, 0.2569], ["Ge", "3b", 0, 0, 0.5]], "relaxed_in": "r²SCAN", "starting_structure": "a calculated one from the Alexandria database"}, "values": {"plasma_frequency_eV": 3.18, "rms_fermi_velocity_1e5_m_per_s": 3.14, "resistivity_times_mean_free_path_1e-16_ohm_m2": 17.2, "lowest_plasma_frequency_eV": 3.14, "highest_plasma_frequency_eV": 3.2, "resistivity_times_mean_free_path_along_best_axis_1e-16_ohm_m2": 17.0, "resistivity_times_mean_free_path_along_worst_axis_1e-16_ohm_m2": 17.7}, "ground_state": {"method": "r²SCAN", "program": "dft", "energy_above_hull_meV_per_atom": 67, "magnetic_order": "none"}, "notes_on_the_results": {"notes": ["The plasma frequency is 3.20 eV in the ab plane and 3.14 along c, with a root mean square of 3.18. On their own k-mesh, these sums have 0.72 states per eV and atom at the Fermi level.", "The resistivity times λ is 17.0 × 10⁻¹⁶ Ω m² in the ab plane and 17.7 along c, with a harmonic mean of 17.2."]}, "run_times": {"this_property": ["r²SCAN single point with band energies, 2 runs (8 atoms, 338 k-points): 13 s (bands at 58 k-points) and 19 s (bands at 144 k-points) on 4 vCPUs (AMD EPYC).", "r²SCAN single point with band energies, 8 runs (8 atoms, 338 k-points): from 11 s (bands at 320 k-points) to 29 s (bands at 1,445 k-points) on 16 vCPUs (AMD EPYC), summing to 2.3 min.", "BoltzTraP2, band interpolation and Boltzmann transport, 5 runs (8 atoms, 5 bands): from 6 s (58 irreducible k-points) to 80 s (2,891 irreducible k-points) on 4 vCPUs (AMD EPYC), summing to 1.8 min.", "Together these used 46 vCPU-minutes."]}}